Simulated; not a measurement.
{"formula": "SrSO4", "space_group": "Pnma", "property": "relaxed structure and ground state", "method": {"name": "B3LYP", "program": "dft", "in_general": "The crystal is relaxed with density functional theory in a plane-wave PAW code, using B3LYP, a hybrid functional that was fitted to molecules, with a fifth of exact exchange, with spin. DFT starts from a learned potential's guess (PET-MAD or PET-OMat) where that lies near the starting structure, and from the starting structure too where the guess goes far. A few collinear magnetic orders are tried wherever a moment survives, and the relaxation keeps the starting symmetry unless such an order lowers it. All this is at 0 K, for perfectly ordered crystals, without zero-point energy, spin–orbit coupling, a Hubbard U or long-range dispersion forces. Here r²SCAN relaxes each crystal first and searches its magnetic orders. B3LYP then relaxes it again on a coarser k-mesh, and its energy is corrected to the usual mesh by the change that r²SCAN shows between the two. In HSE06, where we tested it, that leaves an error of about 2 meV per atom in an insulator, and up to 20 in a metal. Where both functionals give a crystal no moments and a gap of over 0.15 eV, and r²SCAN shows that the coarser mesh displaces its structure, that is corrected in the same way."}, "values": {"volume_Å3_per_atom": 13.42, "density_g_per_cm3": 3.79, "formation_energy_eV_per_atom": -2.31, "band_gap_eV": 8.13, "least_direct_gap_eV": 8.22, "magnetic_order": "none"}, "structure": {"cell": {"a": 8.427, "b": 5.49, "c": 6.961}, "sites": [["Sr", "4c", 0.1846, 0.25, 0.1571], ["S", "4c", 0.0598, 0.25, 0.682], ["O", "4c", 0.1891, 0.25, 0.5389], ["O", "4c", 0.4031, 0.25, 0.9084], ["O", "8d", 0.0759, 0.0299, 0.8064]], "relaxed_in": "B3LYP", "starting_structure": "a measured one from the Crystallography Open Database", "before_relaxation": {"space_group": "Pnma", "cell": {"a": 8.355, "b": 5.346, "c": 6.867}, "sites": [["Sr", "4c", 0.1839, 0.25, 0.1582], ["S", "4c", 0.062, 0.25, 0.685], ["O", "4c", 0.1929, 0.25, 0.5418], ["O", "4c", 0.4048, 0.25, 0.9077], ["O", "8d", 0.0778, 0.0256, 0.8107]]}}, "measured": ["Measured at an unlisted temperature: a = 8.355 Å, b = 5.346 Å and c = 6.867 Å (Jacobsen et al., The Canadian Mineralogist 36, 1053, 1998; COD 9004483). The relaxed volume is 5.0% larger. In the measured cell, the relaxed fractional coordinates put every atom within 0.05 Å of its measured place."], "notes_on_the_results": {"notes": ["Relaxed SrSO₄: space group Pnma, 24 atoms in the primitive cell, 13.42 Å³ per atom, 3.79 g/cm³", "Neighbours: Sr has 10 O at 2.53 to 3.06 Å [2 more O at 3.34 Å]. S has 4 O (1 at 1.46, 1 at 1.48 and 2 at 1.49 Å). O1 has 1 S at 1.48 Å and 3 Sr (1 at 2.66 and 2 at 3.06 Å). O2 has 1 S at 1.46 Å and 1 Sr at 2.53 Å. O3 has 1 S at 1.49 Å and 3 Sr (1 at 2.69, 1 at 2.74 and 1 at 2.87 Å).", "Formation energy: −2.310 eV per atom, from fcc Sr (space group Fm-3m), orthorhombic S₈ (space group Fddd) and O₂ molecules.", "Magnetism: no moments.", "r²SCAN had relaxed the crystal to 12.84 Å³ per atom.", "Band gap (B3LYP): 8.13 eV, indirect, from a point near k = (0, 0, 0.33) to Γ. The least direct gap is 8.22 eV, at Γ. On this structure r²SCAN's gap is 6.72 eV, and its least direct gap is 6.80 eV. Here k is in the reciprocal axes of the conventional cell."]}, "run_times": {"this_calculation": ["r²SCAN single point, 4 runs (24 atoms): from 5 s (12 k-points) to 89 s (36 k-points, spin-polarised) on 4 vCPUs (Intel Xeon), summing to 2.1 min.", "r²SCAN relaxation (24 atoms, 36 k-points, 7 steps): 57 s on 16 vCPUs (Intel Xeon).", "B3LYP relaxation (24 atoms, 12 k-points, 7 steps): 6.5 min on 16 vCPUs (Intel Xeon).", "r²SCAN single point with band energies (24 atoms, 36 k-points, bands at 56 k-points): 16 s on 16 vCPUs (AMD EPYC).", "r²SCAN single point with band energies, 2 runs (24 atoms, 36 k-points): 19 s (bands at 12 k-points) and 23 s (bands at 13 k-points) on 4 vCPUs (Intel Xeon).", "B3LYP single point with band energies (24 atoms, 24 k-points, bands at 1 k-point): 61 s on 16 vCPUs (Intel Xeon).", "Together these used 2.5 vCPU-hours."]}}